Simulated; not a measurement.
{"formula": "Fe2Pd4Pt3", "space_group": "C2/m", "property": "electric field gradients and quadrupole couplings", "method": {"name": "r²SCAN", "program": "our DFT code", "known_error": "These runs use our DFT code's usual PAW data, as the ground state did."}, "notes": ["The gradients are for atoms at rest. Vzz is the tensor's principal value of largest size. A coupling is the size of eQVzz/h, for the isotope's tabulated quadrupole moment Q (Stone, IAEA, INDC(NDS)-0833, 2021). A site's number counts its element's sites in the structure's order.", "Spin–orbit coupling is left out, which can move the gradients at and beside Pt. In our tests it moved some heavy elements' by next to nothing, and Bi's in Bi₂Se₃ by over half.", "The gradients are those of the magnetic state, whose order, uneven filling of the orbitals or slight distortion can give a site a gradient or an asymmetry that the structure's symmetry forbids. Where it makes a site's atoms differ, the largest is given. An NQR line leaves out the hyperfine field of that order, which would split it.", "The remaining notes are on the crystal's structure and ground state.", "r²SCAN puts the magnetic metals Cr, Fe and Co too low in energy beside many of their compounds, so one that has been made can seem unstable, most of all where that element is among its competing phases.", "r²SCAN can give a metal moments that are too large, or that the real one lacks, and can choose the wrong order."], "caution": "Some of these results are doubtful; see the notes after them.", "structure": {"cell": {"a": 8.696, "b": 3.901, "c": 8.19, "beta": 109.09}, "sites": [["Fe", "4i", 0.332, 0, 0.7756], ["Pd", "4i", 0.0034, 0, 0.6703], ["Pd", "4i", 0.3342, 0, 0.1073], ["Pt", "2a", 0, 0, 0], ["Pt", "4i", 0.3302, 0, 0.4441]], "relaxed_in": "r²SCAN", "starting_structure": "a calculated one from the Alexandria database"}, "values": {"sites": {"Fe": {"Vzz_1e21_V_per_m2": -0.62, "asymmetry": 0.58}, "Pd1": {"Vzz_1e21_V_per_m2": 2.41, "asymmetry": 0.31, "isotope": "105Pd", "quadrupole_coupling_size_MHz": 38.4, "highest_NQR_line_MHz": 11.3}, "Pd2": {"Vzz_1e21_V_per_m2": 1.29, "asymmetry": 0.29, "isotope": "105Pd", "quadrupole_coupling_size_MHz": 20.6, "highest_NQR_line_MHz": 6.09}, "Pt1": {"Vzz_1e21_V_per_m2": -9.72, "asymmetry": 0.22, "Vzz_axis": "at 44° to its shortest bond (to Pd)"}, "Pt2": {"Vzz_1e21_V_per_m2": 3.04, "asymmetry": 0.97}}}, "ground_state": {"method": "r²SCAN", "program": "our DFT code", "energy_above_hull_meV_per_atom": 35, "magnetic_order": "ferromagnetic"}, "notes_on_the_results": {"notes": ["By Löwdin's projections in our DFT code, Pt1's d orbitals hold 9.10 electrons, and dxy + dx²−y² − (dxz + dyz)/2 − dz² is +0.01, with z along the axis of Vzz; Pt2's d orbitals hold 9.04 electrons, and dxy + dx²−y² − (dxz + dyz)/2 − dz² is −0.03, with z along the axis of Vzz. These counts move charge from anions to cations, so they compare only between sites with like neighbours, and to about 0.03 electron. A positive imbalance makes Vzz more positive, but uneven p orbitals, which aren't counted, often outweigh it.", "The gradient at Pd1, Pd2, Pt1 and Pt2 is what is left of large parts that cancel. In our repeats of gradients over 0.3 × 10²¹ V/m² that passed our other checks, our DFT code's and VASP's sizes differed by over a quarter at 3 of 36 sites of Pd.", "At Fe, Pd1 and Pd2, a coarser mesh of k-points may change the gradient by up to a quarter, or by 0.04 × 10²¹ V/m² where it is small.", "We haven't compared a gradient at Pt1 and Pt2 with measurement, so the known error doesn't cover it.", "Where the asymmetry is near 1, Vzz's sign and axis say little."]}, "run_times": {"this_property": ["Our DFT code, r²SCAN single point with electric field gradients (9 atoms, 3,267 k-points, spin-polarised): 2.2 min on 16 vCPUs (Intel Xeon).", "Our DFT code, r²SCAN single point with electric field gradients on a coarser k-mesh as a check (9 atoms, 1,512 k-points, spin-polarised): 94 s on 16 vCPUs (Intel Xeon).", "Our DFT code, r²SCAN single point (9 atoms, 675 k-points, spin-polarised): 68 s on 16 vCPUs (AMD EPYC).", "Together these used 78 vCPU-minutes."]}}